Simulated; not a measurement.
{"formula": "RbCaF3", "space_group": "Pm-3m", "property": "refractive index and optical absorption", "method": {"name": "r²SCAN by independent particles, moved to HSE06's gap, without excitons, local fields, phonons or spin–orbit coupling", "program": "dft", "known_error": "In our tests on 54 crystals with direct gaps over 1.2 eV, it missed the refractive index measured below the gap by 3% on average, while Abbe numbers were about a quarter too high, and absorption near the edge was often only half the measured."}, "notes": ["The onsets rest on HSE06's gap, which is too narrow in such halides, and leave out excitons, which lower a real edge and so take back part of that error. In our tests on five, that gap lay from 1.5 eV under the measured edge of absorption to 0.3 above it.", "The remaining notes are on the crystal's structure and ground state.", "The gap of a halide in r²SCAN is typically 25 to 35% too narrow, by our tests."], "structure": {"cell": {"a": 4.45}, "sites": [["Rb", "1a", 0, 0, 0], ["Ca", "1b", 0.5, 0.5, 0.5], ["F", "3c", 0, 0.5, 0.5]], "relaxed_in": "r²SCAN", "starting_structure": "a measured one from the Crystallography Open Database"}, "values": {"refractive_index_at_long_wavelengths": 1.44, "electronic_permittivity": 2.06, "refractive_index_at_589_nm": 1.44, "abbe_number": 100, "onset_of_direct_absorption_at_1_per_μm_eV": 8.83, "onset_above_band_gap_eV": 0.15, "onset_of_direct_absorption_at_10_per_μm_eV": 9.71, "direct_absorption_at_589_nm_per_μm": 0, "efficiency_of_an_ideal_solar_cell_0.5_μm_thick_by_direct_absorption_percent": 0.0}, "ground_state": {"method": "r²SCAN", "program": "dft", "energy_above_hull_meV_per_atom": 0, "magnetic_order": "none"}, "notes_on_the_results": {"notes": ["Every transition is moved up by 1.25 eV, which makes the least direct gap 8.82 eV, as in HSE06. The band gap in HSE06 is 8.68 eV, and without phonons nothing is absorbed between the two.", "The transition across r²SCAN's least direct gap, at Γ, is allowed: its Kane energy 2|p|²/m is 5.27 eV, as a mean over polarisations. That is summed over the 3 transitions within about 0.03 eV of the lowest.", "Up to 16 eV, the mean ε₂, smoothed, has peaks of 3.9 at 12.1 eV, 1.3 at 13.6 eV and 1.8 at 14.3 eV."]}, "run_times": {"this_property": ["HSE06 single point with band energies (5 atoms, 54 k-points, bands at 2 k-points): 7 s on 16 vCPUs (AMD EPYC).", "r²SCAN single point with independent-particle optics, 2 runs (5 atoms, 256 k-points): 2 s (1 k-point for the optics, 20 empty bands) and 13 s (28 empty bands) on 4 vCPUs (AMD EPYC).", "Together these used 2.9 vCPU-minutes."]}}